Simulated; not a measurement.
{"title": "The residual resistivity of TiSi2 (C54) with Zr on sites of Ti, 11.9 for each 100 of all its sites, which is 36% of its Ti sites", "composition, at.%": {"Ti": 21.4, "Si": 66.7, "Zr": 11.9}, "the perfect crystal": "TiSi2 (C54), Fddd (70)", "series": ["The residual resistivity of TiSi2 (C54) with Zr on sites of Ti", "The residual resistivity of TiSi2 (C54) with defects, about 12 for each 100 of all the crystal's sites", "The residual resistivity of silicides with Zr on sites of the other element, about 12 for each 100 of all the crystal's sites"], "method": "The Kubo–Greenwood formula, summed by our own script on the levels and velocities of plane-wave PAW DFT in VASP 6.6.1, in r²SCAN, PBEsol and LDA, all on structures that PBEsol relaxed at 400 eV on 2×2×2 k-points. Each method has one self-consistent run on each cell, on 8 other inequivalent k-points, at 400 eV, with a Gaussian smearing of 0.1 eV and the PBE PAW datasets Si, Ti_pv and Zr_sv. The runs have no spin, and no moments were tried. A periodic cell conducts perfectly by itself, so each one's conductivity, as a mean over directions, was summed with an added scattering rate η of 0.1 to 0.5 eV (a Lorentzian's half width), and fitted to 1/(ρ + aη) + cη. The result is the cells' mean ρ, and the extrapolation is our own. The atoms are at rest, so it leaves out phonons, as well as grain boundaries, surfaces, spin–orbit coupling and localisation beyond the cell.", "structures found by": "Three supercells of different shapes each had 70 Ti and 140 Si sites. In each, 25 random Ti atoms were replaced by Zr. Each cell was shaken and relaxed on the learned potential PET-MAD, and PBEsol then relaxed its atoms and its cell. The disorder is frozen in, and wasn't annealed. We didn't calculate whether the crystal would hold so much, or would hold it in this form, so a real film may instead have other defects, clusters or a second phase.", "our tests": "We compared about 680 of our results with about 3 defects for each 100 sites, in PBEsol, with the dilute limit by another method and program, which they needn't match exactly. In hosts with ample carriers, about 530 defects with no spin gave a median of 0.99 times that limit, with four fifths between 0.78 and 1.22 times, and all between 0.3 and 2.5. Another 70 weak scatterers, whose limit is under 5 µΩ·cm, gave 0.8 to 2.3 times, and 34 that were run with spin 0.2 to 1.9. In semimetals and other hosts with few carriers, 46 gave 0.1 to 3.3 times. That leaves out the cases that we call unresolved and ten whose guests lay in another place, and no larger amount was compared. The functionals share these errors, so their spread is no bound on them.", "lab check": "This method narrowly passed its lab check on crystals. r²SCAN (or PBEsol, for three with moments) was off by a factor of 1.32 on average, where our limit for passing is 1.35, against the measured residual resistivities of 21 crystals with 2 to 26% of vacancies or solutes. It gave 0.6 to 1.3 times the measured value, but 3.5 times for one nitride whose perfect crystal is unstable. It put in the right order all ten pairs that differ only in amount, and whose measured values differ by over 20%. None had interstitials or exchanged atoms, and none was of NiAl, TiN, Ru, Mo, Rh or Ir.", "doubts": ["The perfect crystal should give zero, but gives 1.1 µΩ·cm in r²SCAN, 1.4 µΩ·cm in PBEsol and 1.4 µΩ·cm in LDA, as the fit can take low transitions between a crystal's own bands for scattering. This value may be too high by about as much.", "Some of these results are doubtful; see the notes after them."], "the methods' range, as % of their mean": 2, "each element's rough share of the states at the Fermi level within the atoms' spheres, in r²SCAN, %": {"Ti": 59, "Si": 21, "Zr": 20}, "the first cell": {"vectors, Å": [[-4.875, -12.501, 4.329], [4.875, 4.176, 13.014], [-12.188, 8.339, 4.343]], "atoms, Å": [["Si", -15.91, -3.41, 10.82], ["Si", -3.66, -9.09, 6.54], ["Si", -14.64, -2.83, 13.02], ["Si", -2.4, -5.48, 8.72], ["Si", -3.62, -3.4, 6.51], ["Si", -3.64, -0.7, 6.5], ["Si", -2.44, -2.79, 8.67], ["Si", -2.45, 2.75, 8.72], ["Si", -1.31, 0.72, 6.57], ["Si", -1.28, 3.36, 6.55], ["Si", -0.06, 1.27, 8.74], ["Si", -4.83, -5.44, 13.05], ["Si", -3.56, -7.54, 10.81], ["Si", -3.62, -4.85, 10.84], ["Si", -2.4, -6.93, 13.01], ["Si", -2.49, -1.37, 13.0], ["Si", -1.27, -3.46, 10.84], ["Si", -1.31, -0.73, 10.8], ["Si", -0.09, -2.87, 13.05], ["Si", 0.0, 2.85, 13.02], ["Si", 1.26, 0.8, 10.8], ["Si", 1.26, 3.43, 10.9], ["Si", 2.43, 1.42, 13.0], ["Si", -2.44, -5.56, 17.32], ["Si", -1.23, -7.61, 15.17], ["Si", -1.26, -4.89, 15.12], ["Si", -4.93, -11.16, 4.31], ["Si", -4.85, -5.47, 4.27], ["Si", 1.24, -3.35, 15.16], ["Si", 1.27, -0.7, 15.22], ["Si", -2.35, -6.98, 4.29], ["Si", -2.5, -1.39, 4.33], ["Si", -1.26, -3.42, 2.23], ["Si", -1.27, -0.76, 2.11], ["Si", -12.19, 5.46, 8.68], ["Si", -4.87, -9.65, 8.63], ["Si", -6.05, 0.75, 6.52], ["Si", -6.09, 3.4, 6.48], ["Si", -4.88, 1.3, 8.69], ["Si", -9.67, -5.47, 13.05], ["Si", -3.65, 4.91, 6.54], ["Si", -8.51, -4.81, 10.85], ["Si", -2.45, 5.56, 8.74], ["Si", -7.25, -1.35, 13.0], ["Si", -6.08, -3.37, 10.84], ["Si", -6.09, -0.69, 10.84], ["Si", -4.88, -2.78, 13.0], ["Si", -4.86, 2.81, 13.03], ["Si", -3.66, 0.72, 10.84], ["Si", -3.62, 3.42, 10.92], ["Si", -2.48, 1.38, 13.0], ["Si", -2.51, 6.98, 12.97], ["Si", -1.25, 4.9, 10.91], ["Si", -6.14, -4.92, 15.12], ["Si", 0.03, 5.47, 12.96], ["Si", -4.88, -1.34, 17.33], ["Si", -3.64, -3.41, 15.12], ["Si", -3.69, -0.72, 15.12], ["Si", -2.44, -2.82, 17.32], ["Si", -7.34, -1.29, 4.28], ["Si", -1.22, 0.79, 15.16], ["Si", -1.2, 3.41, 15.17], ["Si", -4.82, -2.81, 4.29], ["Si", -4.89, 2.81, 4.4], ["Si", -3.64, 0.68, 2.17], ["Si", -8.49, -9.11, 6.47], ["Si", -2.51, 1.32, 4.35], ["Si", -7.35, -5.45, 8.63], ["Si", -6.12, -7.55, 6.47], ["Si", -6.09, -4.93, 6.56], ["Si", -4.82, -7.01, 8.68], ["Si", -4.85, -1.34, 8.72], ["Si", -8.59, 4.9, 6.51], ["Si", -8.59, 7.53, 6.51], ["Si", -7.36, 5.42, 8.66], ["Si", -12.19, -1.29, 13.06], ["Si", -10.88, -3.36, 10.81], ["Si", -10.93, -0.7, 10.78], ["Si", -9.68, -2.81, 13.01], ["Si", -9.75, 2.86, 13.03], ["Si", -8.46, 0.75, 10.79], ["Si", -8.53, 3.41, 10.89], ["Si", -7.27, 1.4, 13.01], ["Si", -7.3, 7.05, 13.02], ["Si", -6.08, 4.91, 10.93], ["Si", -6.02, 7.6, 10.89], ["Si", -4.83, 5.52, 12.99], ["Si", -9.8, -1.35, 17.33], ["Si", -8.52, -3.46, 15.17], ["Si", -8.53, -0.79, 15.16], ["Si", -7.37, -2.82, 17.35], ["Si", -7.27, 2.85, 17.32], ["Si", -6.05, 0.74, 15.12], ["Si", -6.07, 3.4, 15.18], ["Si", -4.87, 1.42, 17.33], ["Si", -9.69, 2.85, 4.34], ["Si", -3.65, 4.85, 15.18], ["Si", -3.65, 7.69, 15.18], ["Si", -7.31, 1.32, 4.34], ["Si", -12.18, -5.52, 8.61], ["Si", -11.01, -7.54, 6.53], ["Si", -10.94, -4.89, 6.53], ["Si", -9.76, -6.98, 8.61], ["Si", -9.74, -1.38, 8.66], ["Si", -8.6, -3.43, 6.55], ["Si", -8.58, -0.76, 6.5], ["Si", -7.35, -2.82, 8.73], ["Si", -7.33, 2.77, 8.77], ["Si", -13.34, 0.76, 10.84], ["Si", -1.16, -4.87, 6.52], ["Si", -12.21, 1.41, 13.01], ["Si", -0.08, -1.36, 8.63], ["Si", -11.0, 4.86, 10.85], ["Si", -11.02, 7.55, 10.91], ["Si", -9.76, 5.48, 13.02], ["Si", 2.51, 2.83, 8.73], ["Si", -8.5, 9.13, 10.91], ["Si", -13.38, -0.68, 15.18], ["Si", -7.3, 9.73, 13.02], ["Si", -0.05, -5.54, 13.0], ["Si", -11.0, 0.73, 15.23], ["Si", -11.02, 3.38, 15.13], ["Si", -9.8, 1.33, 17.34], ["Si", -9.72, 7.0, 17.4], ["Si", -8.51, 4.88, 15.13], ["Si", -8.55, 7.65, 15.14], ["Si", -7.3, 5.5, 17.41], ["Si", -7.36, 11.21, 17.34], ["Si", -6.06, 9.15, 15.14], ["Si", -11.01, -0.7, 19.46], ["Si", -9.71, 5.52, 4.33], ["Si", -14.59, -1.29, 8.61], ["Si", -8.53, 0.82, 19.49], ["Si", -13.35, -0.71, 6.53], ["Si", -12.11, -2.82, 8.61], ["Si", -12.18, 2.79, 8.71], ["Si", -10.99, 0.71, 6.51], ["Si", -10.98, 3.43, 6.58], ["Si", -9.79, 1.32, 8.75], ["Si", -9.81, 6.94, 8.62], ["Ti", -1.21, -6.24, 10.84], ["Ti", -2.41, -8.32, 8.66], ["Ti", -1.22, 2.09, 10.87], ["Ti", -2.48, -0.01, 8.69], ["Ti", -3.65, -6.25, 15.16], ["Ti", -1.24, -2.06, 15.17], ["Ti", -2.45, -4.15, 13.0], ["Ti", -3.66, -2.08, 2.15], ["Ti", -6.11, -10.43, 6.5], ["Ti", 2.43, 4.18, 13.01], ["Ti", -1.24, -2.1, 6.49], ["Ti", -2.42, -4.17, 4.36], ["Ti", -3.65, 6.24, 10.86], ["Ti", -6.1, -2.09, 15.18], ["Ti", -7.29, -4.13, 13.0], ["Ti", -3.65, 2.09, 15.17], ["Ti", -4.87, 0.02, 12.98], ["Ti", -2.43, 4.16, 13.04], ["Ti", -8.54, -6.25, 6.48], ["Ti", -3.67, 2.08, 6.54], ["Ti", -4.88, -0.01, 4.33], ["Ti", -3.67, -2.08, 10.84], ["Ti", -4.87, -4.14, 8.68], ["Ti", -10.95, -2.08, 15.17], ["Ti", -8.53, 2.07, 15.17], ["Ti", -7.3, 4.17, 13.02], ["Ti", -8.55, -2.03, 19.49], ["Ti", -4.87, 8.36, 13.01], ["Ti", -10.96, -2.07, 6.48], ["Ti", -4.88, 4.19, 17.35], ["Ti", -7.31, 4.17, 4.34], ["Ti", -8.5, -2.03, 10.85], ["Ti", -9.74, -4.17, 8.68], ["Ti", -6.07, 2.09, 10.87], ["Ti", -7.31, -0.02, 8.66], ["Ti", -0.01, -4.15, 8.68], ["Ti", -8.52, 10.44, 15.19], ["Ti", -9.76, 8.35, 13.01], ["Ti", -10.99, 2.11, 19.51], ["Ti", -12.2, 0.02, 17.35], ["Ti", -13.38, 2.1, 6.52], ["Ti", -11.01, 6.24, 6.48], ["Ti", -10.95, 2.09, 10.87], ["Ti", -12.17, 0.0, 8.67], ["Ti", -9.76, 4.13, 8.71], ["Zr", 0.02, 4.18, 8.7], ["Zr", -0.01, 0.0, 12.99], ["Zr", -3.62, -6.23, 6.49], ["Zr", -4.86, -8.33, 4.31], ["Zr", 1.21, 2.08, 6.55], ["Zr", -0.05, -0.02, 4.35], ["Zr", -4.88, 4.15, 8.72], ["Zr", -1.22, 6.26, 15.17], ["Zr", -4.9, -4.16, 17.32], ["Zr", -6.1, -2.08, 6.51], ["Zr", -7.32, -4.16, 4.33], ["Zr", -6.08, -6.22, 10.85], ["Zr", -7.31, -8.32, 8.67], ["Zr", -12.17, -4.16, 13.01], ["Zr", -9.73, 0.03, 13.0], ["Zr", -6.08, 6.26, 15.19], ["Zr", -7.31, 0.01, 17.33], ["Zr", -8.53, 2.06, 6.55], ["Zr", -6.09, 6.27, 6.51], ["Zr", 1.19, -2.08, 10.85], ["Zr", -9.76, 4.16, 17.33], ["Zr", -7.3, 8.37, 17.36], ["Zr", -13.39, -2.08, 10.83], ["Zr", -14.64, -4.15, 8.64], ["Zr", -8.54, 6.26, 10.84]]}, "notes_on_the_results": {"doubts": ["In r²SCAN, PBEsol and LDA a higher range of η moves the value by over 20%."]}, "run_times": ["relaxations with the learned potential PET-MAD, and not DFT, 4 runs (210 atoms): 29 to 34 s each on 4 vCPUs (AMD EPYC, Intel Xeon).", "PBEsol relaxation, in VASP, 4 runs (210 atoms): 601 to 2,605 s each on 32 vCPUs (AMD EPYC, Intel Xeon).", "r²SCAN single point with optical matrix elements, in VASP, 6 runs (210 atoms): 2,583 to 5,170 s each on 32 vCPUs (AMD EPYC).", "PBEsol single point with optical matrix elements, in VASP, 6 runs (210 atoms): 1,251 to 3,919 s each on 32 vCPUs (AMD EPYC, Intel Xeon).", "LDA single point with optical matrix elements, in VASP, 6 runs (210 atoms): 875 to 2,180 s each on 32 vCPUs (AMD EPYC, Intel Xeon)."]}